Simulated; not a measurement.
{"formula": "K2MgNp2Se6", "space_group": "C2/m", "property": "Mössbauer parameters", "of": {"nucleus": "237Np"}, "method": {"name": "r²SCAN+rVV10", "program": "dft", "known_error": "In our tests its isomer shifts missed 6 measured ones by 6 mm/s on average, of a range of 92."}, "notes": ["The parameters are for atoms at rest. They are calculated with harder PAW data than usual. Velocities are for the γ ray of 59.54 keV. The coupling is eQVzz, for the ground level's tabulated quadrupole moment Q of +3886 mb (Stone, IAEA, INDC(NDS)-0833, 2021).", "The isomer shift is against NpAl₂, from the density at the nucleus by a straight line that is fitted to the measured shifts of 6 sites. So few sites, of which only one is in a metal, make the known error itself unsure. The one of Np(VI) was missed by 16 mm/s when it was left out of the fit. We haven't compared this nucleus's calculated couplings with measured ones.", "Spin–orbit coupling is left out, which can move the gradients at and beside Np. In our tests it moved some heavy elements' by next to nothing, and Bi's in Bi₂Se₃ by over half.", "The gradients are those of the magnetic state, whose order, uneven filling of the orbitals or slight distortion can give a site a gradient or an asymmetry that the structure's symmetry forbids.", "The remaining notes are on the crystal's structure and ground state.", "A partly filled 5f shell has several states in r²SCAN, and a calculation can end in one that is up to 0.1 eV per atom above the lowest, with another gap and another ranking of the magnetic orders.", "The ground state's moments on neptunium are the spins alone, without the orbital moments that spin–orbit coupling brings. The real moments on neptunium, and their order, may be quite different, or they may vanish.", "r²SCAN puts the filled 5f levels of neptunium too high and the empty ones too low, so the real gap may be much wider than r²SCAN's.", "With spin–orbit coupling a gap in r²SCAN+rVV10 is usually too narrow, so it needn't be nearer the real one than the gap without.", "r²SCAN+rVV10 can choose the wrong magnetic order, or give one to a crystal that really has none."], "values": {"sites": {"Np": {"isomer_shift_mm_per_s": -2, "quadrupole_coupling_mm_per_s": null}}}, "structure": {"cell": {"a": 7.094, "b": 12.276, "c": 8.028, "beta": 106.93}, "sites": [["K", "4g", 0, 0.1655, 0], ["Mg", "2c", 0, 0, 0.5], ["Np", "4h", 0, 0.3337, 0.5], ["Se", "4i", 0.2622, 0, 0.3005], ["Se", "8j", 0.2324, 0.166, 0.7013]], "relaxed_in": "r²SCAN+rVV10", "starting_structure": "a calculated one from the Alexandria database"}, "ground_state": {"method": "r²SCAN+rVV10", "program": "dft", "energy_above_hull_meV_per_atom": 30, "magnetic_order": "antiferromagnetic"}, "notes_on_the_results": {"notes": ["At Np the calculation gives a quadrupole coupling eQVzz of +20.20 mm/s, from Vzz = +10.3 at 53° to its shortest bond (to Se) and η = 0.02, with Vzz in 10²¹ V/m².", "No quadrupole coupling is given as a value, since the f shell may be partly filled, and this calculation can't be relied on for which of its orbitals are filled.", "No hyperfine field is given, since at Np it usually comes mostly from the 5f electrons' orbital moment, which needs spin–orbit coupling."]}, "run_times": {"this_property": ["r²SCAN+rVV10 single point with electric field gradients (11 atoms, 108 k-points, spin-polarised, 800 eV cutoff): 9.7 min on 16 vCPUs (Intel Xeon)."]}}